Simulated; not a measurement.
{"formula": "SrZnPF", "space_group": "P4/nmm", "property": "Seebeck coefficient against doping and temperature", "of": {"carriers": "holes"}, "method": {"name": "Boltzmann equation at a constant relaxation time, on HSE06's bands with spin–orbit coupling, as our own script fitted them to its levels and r²SCAN's", "program": "The DFT code and BoltzTraP2 26.3.1", "known_error": "In our only tests with gaps over 1 eV in r²SCAN, on three oxides and TiCoSb, whose gaps reach 2.2 eV, it fell short of all 14 measured coefficients, typically by a third. Our checks add no k-points between the lines that a note describes, so a value can occasionally be off by several times what they show, above all where many bands cross near an edge, as in a supercell."}, "notes": ["Each mass is that of one parabolic band with as many holes and the same conductivity or Seebeck coefficient.", "While one sign of carrier conducts, the coefficient depends on how the relaxation time changes with energy, and not on its length. The second set of values has scattering in proportion to the density of states, which in doped crystals missed measurements by more, nearly always falling short, and sometimes had the wrong sign.", "The highest power factor is sought among the dopings of 10¹⁷ to 10²¹ per cm³ that give the coefficient the carriers' own sign, and leave the Fermi level within 0.5 eV of the gap.", "Doping only moves the Fermi level in the static crystal's bands, which is crude at 10²¹ per cm³. Phonon drag and polarons are left out, and whether the crystal can be so doped or so heated isn't calculated.", "The remaining notes are on the crystal's structure and ground state.", "The gap in r²SCAN is typically 20 to 30% too narrow, by our tests."], "caution": "Some of these results are doubtful; see the notes after them.", "values": {"net_doping_per_cm3": [1e+18, 1e+19, 1e+20, 1e+21], "seebeck_coefficient_microvolt_per_K": {"300 K": [622, 424, 231, 54], "600 K": [686, 488, 290, 95], "900 K": [718, 520, 321, 123]}, "seebeck_coefficient_with_scattering_by_density_of_states_microvolt_per_K": {"300 K": [572, 377, 203, 55], "600 K": [673, 475, 280, 95], "900 K": [712, 514, 316, 122]}, "seebeck_coefficient_by_axis_microvolt_per_K": {"a": {"300 K": [622, 425, 231, 54], "600 K": [686, 488, 290, 95], "900 K": [718, 520, 321, 123]}, "c": {"300 K": [null, null, null, null], "600 K": [null, null, null, null], "900 K": [null, null, null, null]}}, "conductivity_over_relaxation_time_1e18_per_ohm_m_s": {"300 K": [0.046, 0.46, 4.7, 48], "600 K": [0.047, 0.47, 4.7, 47], "900 K": [0.047, 0.47, 4.7, 45]}, "conductivity_over_relaxation_time_by_axis_1e18_per_ohm_m_s": {"a": {"300 K": [0.069, 0.69, 7.0, 72], "600 K": [0.071, 0.71, 7.1, 70], "900 K": [0.07, 0.7, 7.0, 68]}, "c": {"300 K": [null, null, null, null], "600 K": [null, null, null, null], "900 K": [null, null, null, null]}}, "undoped_seebeck_coefficient_microvolt_per_K": {"900 K": -250}, "undoped_seebeck_coefficient_with_scattering_by_density_of_states_microvolt_per_K": {"900 K": -876}, "undoped_seebeck_coefficient_by_axis_microvolt_per_K": {"a": {"900 K": -235}, "c": {"900 K": -963}}, "undoped_conductivity_over_relaxation_time_1e18_per_ohm_m_s": {"900 K": 0.00032}, "undoped_conductivity_over_relaxation_time_by_axis_1e18_per_ohm_m_s": {"a": {"900 K": 0.00047}, "c": {"900 K": 2e-05}}, "undoped_carriers_of_each_sign_per_cm3": {"900 K": 2400000000000000.0}, "fermi_level_below_the_valence_band_top_eV": {"300 K": [-0.11, -0.05, 0.01, 0.16], "600 K": [-0.28, -0.16, -0.04, 0.15], "900 K": [-0.47, -0.29, -0.11, 0.14]}, "conductivity_mass_in_electron_masses": {"300 K": [0.61, 0.61, 0.6, 0.59], "600 K": [0.6, 0.6, 0.6, 0.6], "900 K": [0.61, 0.61, 0.61, 0.62]}, "seebeck_mass_in_electron_masses": {"300 K": [2.7, 2.7, 2.7, 1.8], "600 K": [2.2, 2.2, 2.2, 1.7], "900 K": [1.9, 1.9, 1.9, 1.5]}, "highest_power_factor_over_relaxation_time_1e10_W_per_m_K2_s": {"300 K": 29, "600 K": 55, "900 K": 76}, "doping_at_that_power_factor_per_cm3": {"300 K": 2e+20, "600 K": 4e+20, "900 K": 5e+20}, "seebeck_coefficient_at_that_power_factor_microvolt_per_K": {"300 K": 159, "600 K": 171, "900 K": 175}, "gap_of_these_bands_eV": 1.69}, "structure": {"origin_choice": 2, "cell": {"a": 4.013, "c": 9.014}, "sites": [["Sr", "2c", 0.25, 0.25, 0.3412], ["Zn", "2a", 0.75, 0.25, 0], ["P", "2c", 0.25, 0.25, 0.8392], ["F", "2b", 0.75, 0.25, 0.5]], "relaxed_in": "r²SCAN", "starting_structure": "a measured one from the Crystallography Open Database"}, "ground_state": {"method": "r²SCAN", "program": "dft", "energy_above_hull_meV_per_atom": 0, "magnetic_order": "none"}, "notes_on_the_results": {"notes": ["The bands are r²SCAN's, corrected by a fit to HSE06's own levels at 58 k-points. Near the edges the fit misses a point that is left out of it by about 1 meV, on average.", "The bands have a gap of 1.69 eV, against a gap of 1.17 eV in r²SCAN with spin–orbit coupling.", "Within 0.3 eV of their top, the valence bands have maxima at Γ (one valley) and at Γ (one valley, 0.04 eV lower).", "The sums count the calculated bands' states within 1.2 eV of the band edges, with BoltzTraP2's limit on the Fermi function's argument (fd._FD_XMAX) set to 60. For the second set, our script finds the mean squared velocity at each energy in bins of 0.005 meV, on up to eight randomly shifted k-meshes.", "BoltzTraP2 interpolated the bands from 701 k-points that symmetry leaves distinct, and misses further points near the edges by about 1 meV. The crystal's lattice planes lie up to 9.0 Å apart, so each k-point near a band edge was put on a line of 16 across the zone, at right angles to those planes. As a check, the sums were repeated with lines of half as many, and with a Fourier series that is smoother from one line to the next, each time with other random shifts. That changes the given tables of Seebeck coefficients and conductivities by 4% or less, with a coefficient's size taken as at least 86 μV/K and at most 500. Any that it changes by over 5%, or doesn't give, is null, as is an axis's coefficient wherever its conductivity is. So is any mass or power factor that rests on one, or itself changes by over 10%, or whose best doping isn't settled. The values along an axis are null wherever it conducts under 2% as well as the best, since the fit's errors of a few meV can exceed the bands' own dispersion along it.", "The undoped values hang on the gap, and the coefficient above all on the assumption that electrons and holes have the same relaxation time. At 900 K they hold only for a perfect crystal, since a real one's defects can outnumber so few carriers. At 300 and 600 K so few carriers cross the gap that they aren't given.", "The values without an axis are for grains of all orientations side by side. It can conduct under 5% as well along c as it does at best, so the coefficient there is of little use."]}, "run_times": {"this_property": ["r²SCAN+SOC single point with band energies, 6 runs (8 atoms, 64 k-points): from 9 s (bands at 28 k-points) to 34 s (bands at 191 k-points) on 16 vCPUs, summing to 2.1 min.", "r²SCAN+SOC single point with band energies, 2 runs (8 atoms, 64 k-points): 13 s (bands at 10 k-points) and 13 s (bands at 7 k-points) on 4 vCPUs (AMD EPYC).", "Gaussian-process model of a hybrid's correction to the bands, 3 runs: 1 to 2 s each on 4 vCPUs (Intel Xeon), summing to 5 s.", "HSE06+SOC single point with band energies, 2 runs (8 atoms, 36 k-points, light settings): 79 s (bands at 28 k-points) and 2.4 min (bands at 20 k-points) on 16 vCPUs.", "BoltzTraP2, band interpolation and Boltzmann transport, 3 runs (8 atoms, 5 bands): from 18 s to 31 s (both of those: 701 irreducible k-points) on 4 vCPUs (AMD EPYC), summing to 72 s.", "BoltzTraP2, band interpolation and search for valleys (8 atoms, 5 bands, 322 irreducible k-points): 11 s on 4 vCPUs (AMD EPYC).", "Together these used 1.7 vCPU-hours."]}}